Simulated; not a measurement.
{"formula": "SnBi", "space_group": "C2/m", "property": "electric field gradients and quadrupole couplings", "method": {"name": "r²SCAN+rVV10", "program": "dft", "known_error": "In our tests on 74 crystals, 83 quadrupole couplings of various elements lay typically 10% from the measured ones, and within 25% four times in five, though small ones can be far off."}, "notes": ["The gradients are for atoms at rest. Vzz is the tensor's principal value of largest size. A coupling is the size of eQVzz/h, for the isotope's tabulated quadrupole moment Q (Stone, IAEA, INDC(NDS)-0833, 2021, and for Bi arXiv:2503.19488). The gradients are calculated with harder PAW data than usual, which can change the gradients at elements other than Bi by about a tenth.", "Spin–orbit coupling is left out, which can move the gradients at and beside Sn and Bi. In our tests it moved some heavy elements' by next to nothing, and Bi's in Bi₂Se₃ by over half."], "caution": "Some of these results are doubtful; see the notes after them.", "structure": {"cell": {"a": 12.649, "b": 6.127, "c": 3.229, "beta": 103.63}, "sites": [["Sn", "4i", 0.115, 0, 0.418], ["Bi", "4i", 0.3687, 0, 0.7752]], "relaxed_in": "r²SCAN+rVV10", "starting_structure": "a calculated one from the Alexandria database"}, "values": {"sites": {"Sn": {"Vzz_1e21_V_per_m2": 2.47, "asymmetry": 0.57}, "Bi": {"Vzz_1e21_V_per_m2": 9.61, "asymmetry": 0.36, "Vzz_axis": "at 65° to its shortest bond (to Sn)", "isotope": "209Bi", "quadrupole_coupling_size_MHz": 98.0, "highest_NQR_line_MHz": 16.2}}}, "ground_state": {"method": "r²SCAN+rVV10", "program": "dft", "energy_above_hull_meV_per_atom": 90, "magnetic_order": "none"}, "notes_on_the_results": {"notes": ["By Löwdin's projections, Bi's p orbital along the axis of Vzz holds 1.01 electrons, and the two across it 1.04 each on average. These counts move charge from anions to cations, so they compare only between sites with like neighbours, and to about 0.03 electron. In our tests an imbalance of under 0.2 electron followed the gradient poorly.", "At Sn, a coarser mesh of k-points may change the gradient by up to a quarter, or by 0.04 × 10²¹ V/m² where it is small.", "The remaining notes are on the crystal's structure and ground state.", "The crystal's relaxation began in space group P-1 with 4 atoms in the primitive cell, and ended within 0.03 Å of the higher symmetry of space group C2/m.", "Another structure of this formula, one built by analogy in space group Fm-3m, lies 22 meV per atom below the crystal."]}, "run_times": {"this_property": ["r²SCAN+rVV10 single point with electric field gradients (4 atoms, 8,960 k-points, 800 eV cutoff): 2.1 min on 32 vCPUs (Intel Xeon).", "r²SCAN+rVV10 single point with electric field gradients (4 atoms, 3,528 k-points, 800 eV cutoff): 1.8 min on 16 vCPUs (Intel Xeon).", "r²SCAN+rVV10 single point (4 atoms, 1,980 k-points): 36 s on 16 vCPUs (Intel Xeon).", "Together these used 1.8 vCPU-hours."]}}